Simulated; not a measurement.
{"formula": "NaInThCl6", "space_group": "P-31c", "property": "orbital make-up of the electronic states", "method": {"name": "r²SCAN+rVV10, with Löwdin's projections of the states", "program": "our DFT code", "known_error": "In our tests on 61 crystals, our DFT code and VASP agreed within 0.05 eV on a centre and 1 point on a share nine times in ten, but another choice of orbitals often changes a share by 10 to 60% of itself, and typically moves a centre by 0.1 eV, or by 0.3 for an early metal's d and 0.7 for a metal's p."}, "notes": ["Our DFT code projects the states on free atoms' orbitals, made orthogonal by Löwdin's method, and our own script averages over energy, so counts and shares are approximate.", "A shell's centre is the mean energy of the middle 80% of its filled states, over all its element's atoms, and its marks are the means around their 10% and 90% points. Its count includes its share of the bonds, so a formally empty shell has one too.", "Energies are from the valence-band top, and states are counted down to −12 eV, or −17 for In 5s, In 5p, Th 6d and Cl 3p. A shell may have gaps between its marks, so its centre is a mean and needn't be a level. Weight in a distant band can pull a mark far out, and the centre too.", "The shares of the highest filled and the lowest empty state are means over any states that are degenerate with them. Those within 0.3 eV can differ, since a flatter band nearby can outweigh that state.", "In reality the 5f states of Th are much changed by spin–orbit coupling and by correlation, which are left out, so their figures are only a rough guide.", "The rest of the states lies in shells that aren't named, such as most elements' outer s, or in no orbital, as between the atoms. Most metals' empty p shells aren't projected on, so their neighbours' counts and shares take in part of that weight.", "The d shell of Th is wide enough to take in part of the neighbours' states, so its weight in the filled states can be too high.", "The f shell of Th is empty in the free atom, so its count is mixed in from other states, and its weight in the filled states depends much on the projection.", "r²SCAN puts the empty f levels of Th too low, so their share of the lowest empty states can be too high.", "These states are calculated without spin–orbit coupling, which would split In 5p, Th 5f and Th 6d.", "The remaining notes are on the crystal's structure and ground state.", "The gap of a halide in r²SCAN+rVV10 is typically 25 to 35% too narrow, by our tests."], "values": {"filled_shells": {"In 5s": {"electrons_per_atom": 2.0, "centre_eV": -1.79, "lower_mark_eV": -4.4, "upper_mark_eV": -0.2}, "In 5p": {"electrons_per_atom": 0.7, "centre_eV": null, "lower_mark_eV": null, "upper_mark_eV": -2.4}, "Th 6d": {"electrons_per_atom": 2.0, "centre_eV": null, "lower_mark_eV": null, "upper_mark_eV": -2.6}, "Th 5f": {"electrons_per_atom": 0.6, "centre_eV": -2.44, "lower_mark_eV": -3.1, "upper_mark_eV": -1.6}, "Cl 3p": {"electrons_per_atom": 5.4, "centre_eV": -2.73, "lower_mark_eV": -3.8, "upper_mark_eV": -2.0}}, "shares_within_0.3_eV_of_the_valence_band_top_percent": {"In 5s": 55, "Cl 3p": 37, "Th 5f": 2, "Th 6d": 2, "the rest": 3}, "shares_within_0.3_eV_of_the_conduction_band_bottom_percent": {"Th 5f": 93, "In 5p": 2, "Cl 3p": 2, "Th 6d": 1, "the rest": 2}, "shares_of_the_highest_filled_state_percent": {"In 5s": 52, "Cl 3p": 43, "Th 5f": 3, "the rest": 2}, "shares_of_the_lowest_empty_state_percent": {"Th 5f": 93, "In 5p": 5, "the rest": 1}}, "structure": {"cell": {"a": 7.145, "c": 12.911}, "sites": [["Na", "2c", "1/3", "2/3", 0.25], ["In", "2b", 0, 0, 0], ["Th", "2d", "2/3", "1/3", 0.25], ["Cl", "12i", 0.0089, 0.3731, 0.6313]], "relaxed_in": "r²SCAN+rVV10", "starting_structure": "a calculated one from the Alexandria database"}, "ground_state": {"method": "r²SCAN+rVV10", "program": "our DFT code", "energy_above_hull_meV_per_atom": 57, "magnetic_order": "none"}, "notes_on_the_results": {"notes": ["Part of In 5p lies far down, among the s bands, which pull its lower mark down to −14.7 eV, and can pull its centre too, which comes out at −5.11 eV, so neither is given as a value.", "Part of Th 6d lies far down, among the s bands, which pull its lower mark down to −15.0 eV, and can pull its centre too, which comes out at −5.17 eV, so neither is given as a value."]}, "run_times": {"this_property": ["Our DFT code, r²SCAN+rVV10 single point with density of states (18 atoms, 48 k-points, 405-point k-mesh for the density of states): 43 s on 16 vCPUs (Intel Xeon)."]}}